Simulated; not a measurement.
{"formula": "Sr2ZnO3", "space_group": "C2/c", "property": "Bader charges", "method": {"name": "r²SCAN, with Bader's analysis of the density", "program": "our DFT code", "known_error": "In our tests on over 100 crystals, our DFT code's and VASP's mean charges of an element differed by 0.01 e in the median, and by about 0.3 e at most, in perchlorates, where our DFT code's match a calculation with all the electrons."}, "notes": ["A Bader charge is not an oxidation state: in a salt it's usually smaller, and in an alloy it also counts how the atoms share the space.", "Our own script averages the atoms' charges, and gives any maximum of the density on a bond between two like atoms of a non-metal or metalloid to those atoms.", "The remaining notes are on the crystal's structure and ground state.", "The gap in r²SCAN is typically 20 to 30% too narrow, by our tests."], "structure": {"cell": {"a": 5.593, "b": 10.889, "c": 11.909, "beta": 93.98}, "sites": [["Sr", "8f", 0.2325, 0.1045, 0.4255], ["Sr", "8f", 0.231, 0.2086, 0.8482], ["Zn", "8f", 0.2214, 0.4952, 0.3384], ["O", "4e", 0, 0.6065, 0.25], ["O", "4e", 0, 0.9872, 0.25], ["O", "8f", 0.1754, 0.3208, 0.3695], ["O", "8f", 0.2224, 0.0998, 0.0282]], "relaxed_in": "r²SCAN", "starting_structure": "a calculated one from the Alexandria database"}, "values": {"mean_charges_e": {"Sr": 1.56, "Zn": 1.16, "O": -1.43}, "mean_basin_volumes_Å3": {"Sr": 16.8, "Zn": 10.6, "O": 15.4}}, "ground_state": {"method": "r²SCAN", "program": "our DFT code", "energy_above_hull_meV_per_atom": 10, "magnetic_order": "none"}, "run_times": {"this_property": ["Our DFT code, r²SCAN single point with Bader charges (24 atoms, 147 k-points): 16 s on 16 vCPUs (AMD EPYC)."]}}